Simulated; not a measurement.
{"material": "amorphous Si₆₇La₂₆Al₇ oxide", "family": "silicate glasses and oxynitrides", "design": {"base": "Si", "second": "Al", "second_percent": 7, "third": "La", "third_percent": 26, "fourth": null, "fourth_percent": 0, "nitrogen": 0}, "nominal_atomic_percent": {"Al": 2.47, "La": 9.17, "O": 64.73, "Si": 23.63}, "method": "One cell of this glass, which learned potentials quenched from the melt and DFT then relaxed. One cell's values scatter about the glass's. Springs kept the hot anions from pairing. So fast a quench leaves more disorder than a real glass has, and the composition may really crystallise or unmix. VASP then calculated the cells in r²SCAN+rVV10 at one k-point, without spin. A cell counts as relaxed if no force is over 0.15 eV/Å. A learned potential proposes how the ions follow a strain or a field, and directions in which it slides are pinned. That can leave one cell's modulus a fifth too high. The moduli are Voigt's averages, an upper bound. Neighbours are counted within 1.32 times the cation's usual distance to its three nearest anions, and their means are over the cations. The mean bond length averages each kind of bond's median. The formation energy is from the elements' crystals and molecules, whose runs had their own cutoff and k-meshes, with no correction. The electrons' responses are plain r²SCAN's. The spectrum is of independent electrons on a finer mesh, with the empty bands raised by HSE06's shift. Tauc's line is fitted where α is 30,000 to 200,000 per cm, and no gap is given where it ends well below the cells' lowest transitions. The index is at 633 nm, from ε∞ in a finite field, with that spectrum's dispersion.", "check_against_measurements": {"summary": "Against measurements on dense films and bulk glasses of oxides and oxynitrides, this method's mean error, and its root-mean-square error in a change, were: density 1% low and 5% (45 cases); Young's modulus 18% low and 21% (29 cases); index 1% high and 3% (34 cases); dielectric constant κ 3% low and 37% (76 cases); Tauc gap 13% low and 23% (31 cases, and 1 with no value). Over amorphous materials of all sorts, they were 1% high and 2% for 50 bond lengths, and 1% high and 13% for 53 coordination numbers. No formation energy or thermal conductivity was compared.", "properties": {"density": {"bar": "met", "least_change_taken_as_resolved": "12%"}, "Young's modulus": {"bar": "missed, with an error in a change of 21% (23% among films), against a bar of 11% and 64% for predicting no change", "least_change_taken_as_resolved": "26%"}, "refractive index": {"bar": "missed, with an error in a change of 4.1% among films, against a bar of 3.5% and 19% for predicting no change", "least_change_taken_as_resolved": "7%"}, "dielectric constant κ": {"bar": "missed, with an error in a change of 37% (45% among films), against a bar of 15% and 90% for predicting no change", "least_change_taken_as_resolved": "57%"}, "Tauc gap": {"bar": "missed, with an error in a change of 23%, against a bar of 9% and 39% for predicting no change", "least_change_taken_as_resolved": "26%"}, "mean bond length": {"bar": "missed, with an error in a change of 2.7% among films, against a bar of 2% and 22% for predicting no change", "least_change_taken_as_resolved": "4%"}, "mean coordination number": {"bar": "missed, with an error in a change of 13% (15% among films), against a bar of 10% and 69% for predicting no change", "least_change_taken_as_resolved": "17%"}}}, "atoms_in_the_cell": {"Al": 3, "La": 9, "O": 66, "Si": 24}, "density_g_per_cm3": 3.482, "youngs_modulus_gpa": 63.734, "mean_coordination": 4.694, "mean_bond_length_angstrom": 1.939, "formation_energy_ev_per_atom": -3.192, "bulk_modulus_gpa": 52.433, "shear_modulus_gpa": 24.562, "failures": [], "structure_from_the_learned_potential": {"cubic_cell_side_angstrom": 11.353, "positions_angstrom": {"Al": [[5.569, 9.322, 10.191], [8.353, 9.881, 8.971], [3.54, 2.402, 5.189]], "La": [[5.582, 8.392, 6.749], [5.084, 3.481, 1.831], [6.069, 10.913, 1.997], [3.548, 6.227, 11.098], [0.175, 4.272, 0.999], [7.52, 1.415, 9.835], [1.108, 11.327, 1.517], [2.619, 5.494, 7.018], [3.591, 7.777, 3.331]], "O": [[8.062, 8.462, 8.053], [9.72, 6.641, 7.029], [6.382, 10.444, 6.148], [2.072, 10.189, 3.291], [0.217, 8.898, 0.547], [2.289, 5.014, 9.336], [5.595, 7.138, 4.402], [4.609, 10.029, 3.522], [7.918, 8.367, 4.243], [10.306, 11.321, 1.102], [0.323, 2.146, 2.309], [2.58, 0.609, 11.26], [9.755, 5.023, 11.226], [6.49, 7.726, 2.086], [6.983, 6.492, 6.875], [3.559, 3.444, 3.703], [9.767, 3.9, 3.006], [11.34, 2.693, 7.589], [0.19, 4.845, 6.202], [2.703, 11.172, 8.335], [9.381, 1.349, 3.226], [4.727, 0.842, 9.582], [7.824, 0.969, 1.027], [9.613, 2.11, 9.611], [0.861, 7.544, 2.7], [2.785, 8.153, 1.072], [2.784, 2.451, 8.96], [7.046, 10.294, 10.079], [5.607, 7.758, 11.058], [4.532, 4.382, 7.407], [1.192, 4.625, 3.037], [2.964, 3.751, 0.079], [0.949, 9.408, 9.56], [4.698, 10.327, 0.061], [2.707, 7.773, 7.2], [1.189, 6.331, 0.351], [4.242, 1.702, 7.103], [10.405, 7.396, 10.127], [8.149, 7.06, 0.186], [9.053, 4.683, 5.377], [1.147, 8.169, 5.159], [5.437, 2.881, 5.516], [2.091, 3.125, 5.986], [2.898, 5.885, 4.668], [10.422, 9.152, 3.748], [8.382, 6.03, 9.151], [7.593, 1.387, 5.604], [6.536, 2.665, 8.162], [5.894, 1.467, 3.37], [8.257, 11.316, 7.862], [5.023, 1.436, 0.731], [11.04, 2.494, 4.943], [0.936, 9.94, 7.046], [3.606, 5.523, 2.204], [4.851, 8.849, 8.737], [0.296, 0.54, 8.939], [5.937, 5.424, 0.699], [10.527, 6.624, 4.511], [0.673, 2.97, 10.17], [7.292, 3.47, 3.826], [3.257, 0.837, 4.584], [8.372, 10.448, 2.757], [3.224, 9.673, 5.596], [7.867, 5.896, 3.309], [8.929, 10.516, 5.412], [9.781, 9.917, 9.95]], "Si": [[7.741, 11.24, 6.303], [1.179, 10.625, 8.507], [8.912, 9.629, 4.083], [10.939, 8.909, 10.345], [0.479, 3.199, 6.149], [6.637, 2.173, 4.588], [3.573, 1.149, 8.479], [10.55, 2.456, 3.401], [8.235, 6.866, 7.759], [4.15, 0.48, 11.099], [9.208, 6.325, 10.513], [9.043, 0.419, 1.916], [11.097, 2.068, 9.08], [2.237, 3.536, 9.998], [8.509, 4.529, 3.867], [6.961, 7.231, 3.591], [1.977, 8.906, 6.35], [5.34, 3.035, 7.216], [1.22, 7.731, 1.117], [0.035, 7.898, 4.04], [10.205, 5.729, 5.822], [3.285, 10.651, 4.248], [6.614, 6.904, 0.637], [2.701, 4.843, 3.435]]}}, "structure_relaxed_by_dft": {"cubic_cell_side_angstrom": 11.344, "positions_angstrom": {"Al": [[5.558, 9.312, 10.181], [8.348, 9.874, 8.964], [3.537, 2.4, 5.21]], "La": [[5.592, 8.393, 6.743], [5.073, 3.469, 1.846], [6.076, 10.888, 1.989], [3.558, 6.209, 11.112], [0.19, 4.266, 1.001], [7.515, 1.416, 9.819], [1.113, 11.328, 1.514], [2.585, 5.504, 7.014], [3.574, 7.777, 3.341]], "O": [[8.057, 8.453, 8.053], [9.71, 6.638, 7.028], [6.377, 10.459, 6.14], [2.051, 10.181, 3.298], [0.216, 8.887, 0.547], [2.319, 5.011, 9.345], [5.584, 7.148, 4.406], [4.593, 10.035, 3.502], [7.915, 8.364, 4.248], [10.303, 11.317, 1.077], [0.334, 2.141, 2.313], [2.584, 0.622, 11.233], [9.748, 5.04, 11.258], [6.479, 7.737, 2.085], [6.976, 6.483, 6.87], [3.553, 3.438, 3.719], [9.758, 3.896, 3.004], [11.33, 2.681, 7.589], [0.172, 4.831, 6.203], [2.701, 11.17, 8.306], [9.38, 1.342, 3.215], [4.736, 0.824, 9.558], [7.816, 0.974, 1.021], [9.613, 2.114, 9.622], [0.866, 7.529, 2.695], [2.797, 8.143, 1.077], [2.815, 2.452, 8.954], [7.042, 10.271, 10.078], [5.601, 7.745, 11.04], [4.506, 4.391, 7.377], [1.181, 4.616, 3.048], [2.978, 3.733, 0.095], [0.958, 9.391, 9.547], [4.691, 10.314, 0.058], [2.683, 7.772, 7.213], [1.192, 6.325, 0.346], [4.24, 1.711, 7.073], [10.404, 7.387, 10.105], [8.149, 7.086, 0.189], [9.021, 4.681, 5.372], [1.147, 8.153, 5.155], [5.445, 2.892, 5.506], [2.083, 3.12, 5.989], [2.887, 5.882, 4.673], [10.419, 9.14, 3.744], [8.369, 6.019, 9.158], [7.606, 1.404, 5.598], [6.519, 2.682, 8.162], [5.877, 1.444, 3.376], [8.255, 11.305, 7.857], [5.032, 1.437, 0.715], [11.015, 2.481, 4.948], [0.923, 9.937, 7.034], [3.596, 5.516, 2.207], [4.84, 8.851, 8.723], [0.301, 0.535, 8.951], [5.952, 5.417, 0.713], [10.516, 6.609, 4.504], [0.69, 2.968, 10.161], [7.28, 3.46, 3.797], [3.238, 0.838, 4.6], [8.376, 10.436, 2.743], [3.219, 9.653, 5.584], [7.853, 5.898, 3.294], [8.929, 10.517, 5.404], [9.776, 9.906, 9.937]], "Si": [[7.744, 11.247, 6.295], [1.181, 10.617, 8.499], [8.911, 9.624, 4.076], [10.936, 8.901, 10.336], [0.473, 3.188, 6.149], [6.631, 2.169, 4.579], [3.585, 1.145, 8.451], [10.544, 2.453, 3.4], [8.228, 6.855, 7.762], [4.154, 0.479, 11.079], [9.205, 6.329, 10.515], [9.042, 0.417, 1.9], [11.096, 2.064, 9.082], [2.258, 3.525, 9.997], [8.492, 4.526, 3.855], [6.951, 7.235, 3.589], [1.968, 8.898, 6.344], [5.337, 3.055, 7.199], [1.227, 7.727, 1.115], [0.038, 7.882, 4.033], [10.183, 5.719, 5.817], [3.273, 10.649, 4.246], [6.613, 6.906, 0.641], [2.693, 4.834, 3.442]]}}, "run_times": ["melt and quench on the learned potential PET-MAD-S 1.6 (with VASP's single points, to correct its pressure), 6 runs (102 atoms): 6,879 to 8,539 s each on 4 vCPUs (AMD EPYC).", "r²SCAN+rVV10 relaxation in VASP, 6 runs (102 atoms): 316 to 727 s each on 16 vCPUs (AMD EPYC, Intel Xeon).", "r²SCAN response to a field in VASP, 4 runs (102 atoms): 2,074 to 3,772 s each on 16 vCPUs (AMD EPYC).", "r²SCAN+rVV10 force constants in VASP, 4 runs (102 atoms): 959 to 1,322 s each on 16 vCPUs (AMD EPYC).", "r²SCAN+rVV10 elastic constants in VASP, 6 runs (102 atoms): 945 to 2,403 s each on 16 vCPUs (AMD EPYC, Intel Xeon).", "HSE06 levels in VASP, 4 runs (102 atoms): 186 to 326 s each on 16 vCPUs (AMD EPYC, Intel Xeon).", "r²SCAN optical spectrum in VASP, 4 runs (102 atoms): 582 to 2,141 s each on 16 vCPUs (AMD EPYC, Intel Xeon).", "r²SCAN response to a field in VASP (again, by damped steps, as the Born charges had missed their sum rule) (102 atoms): 3,653 s on 16 vCPUs (Intel Xeon)."]}